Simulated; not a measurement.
{"formula": "Tl2Ce2USe6", "space_group": "C2/m", "property": "Bader charges", "method": {"name": "r²SCAN+rVV10, with Bader's analysis of the density", "program": "our DFT code", "known_error": "In our tests on over 100 crystals, our DFT code's and VASP's mean charges of an element differed by 0.01 e in the median, and by about 0.3 e at most, in perchlorates, where our DFT code's match a calculation with all the electrons."}, "notes": ["A Bader charge is not an oxidation state: in a salt it's usually smaller, and in an alloy it also counts how the atoms share the space.", "Our own script averages the atoms' charges, and gives any maximum of the density on a bond between two like atoms of a non-metal or metalloid to those atoms.", "The values leave out spin–orbit coupling.", "The remaining notes are on the crystal's structure and ground state.", "r²SCAN leaves the 4f electron of trivalent Ce at the Fermi level, which can make an insulator a metal. A partly filled 4f shell has several states in r²SCAN, and a calculation can end in one that is up to 0.1 eV per atom above the lowest.", "A partly filled 5f shell has several states in r²SCAN, and a calculation can end in one that is up to 0.1 eV per atom above the lowest, with another gap and another ranking of the magnetic orders.", "The ground state's moments on uranium are the spins alone, without the orbital moments that spin–orbit coupling brings. The real moments on uranium, and their order, may be quite different, or they may vanish.", "r²SCAN puts the filled 5f levels of uranium too high and the empty ones too low, so the real gap may be much wider than r²SCAN's.", "r²SCAN+rVV10 can choose the wrong magnetic order, or give one to a crystal that really has none."], "caution": "Some of these results are doubtful; see the notes after them.", "values": {"mean_charges_e": null}, "structure": {"cell": {"a": 7.432, "b": 12.868, "c": 7.969, "beta": 108.5}, "sites": [["Tl", "4g", 0, 0.1697, 0], ["Ce", "4h", 0, 0.3334, 0.5], ["U", "2c", 0, 0, 0.5], ["Se", "4i", 0.2464, 0, 0.2904], ["Se", "8j", 0.2301, 0.1611, 0.7077]], "relaxed_in": "r²SCAN+rVV10", "starting_structure": "a calculated one from the Alexandria database"}, "ground_state": {"method": "r²SCAN+rVV10", "program": "our DFT code", "energy_above_hull_meV_per_atom": 50, "magnetic_order": "antiferromagnetic"}, "notes_on_the_results": {"notes": ["A run for this analysis departs from the ground state's: a moment differs by 4.00 μB. So one of the two isn't converged, or they are in different states. For that reason its figures, which follow, don't count as the crystal's values.", "Bader charges, in e, as each element's mean: Tl +0.58, Ce +1.80, U +1.98 and Se −1.12.", "The atoms' regions have mean volumes, in Å³, of: Tl 32.8, Ce 21.5, U 21.0 and Se 37.1. They leave out 2% of the cell, where the density is under 0.001 electrons per bohr³.", "The remaining notes are on the crystal's structure and ground state.", "In its magnetic order, a distortion strains the crystal by up to 0.3%, which is averaged out in the structure that is given.", "The ground state's band edges weren't searched for again with spin–orbit coupling, so its gap with that may be too wide."]}, "run_times": {"this_property": ["Our DFT code, r²SCAN+rVV10 single point with Bader charges, with its SCF unconverged (22 atoms, 60 k-points, spin-polarised): 5.3 min on 16 vCPUs (AMD EPYC).", "Our DFT code, r²SCAN+rVV10 single point with Bader charges (22 atoms, 60 k-points, spin-polarised): 46 min on 32 vCPUs (Intel Xeon).", "Together these used 26 vCPU-hours."]}}